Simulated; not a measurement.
{"material": "amorphous SiO₂/largely crystalline HfO₂ with an oxide layer of 50% La and 50% Nb", "family": "dipole layers between amorphous silica and largely crystalline hafnia", "design": {"dopant": "La", "codopant": "Nb", "share": 50}, "added_cations_1e14_per_cm2": {"La": 3.63, "Nb": 3.63}, "method": "Learned potentials made this structure. NEP89 quenched the two films, and PET-MAD relaxed them, and then, with every mass set to 25 u, melted the middle of the stack at 5000 K, held it at 3200 K for 4.5 ps, cooled it to 1400 K in 9 ps and then to 100 K, and relaxed it. r²SCAN at 500 eV (PAW, Γ point, dipole correction) then relaxed it for up to 12 steps, towards 0.12 eV/Å. Atoms tagged 0 stayed where the potentials put them, and those tagged 2 moved as one body. The undoped stacks' and crystalline oxides' values were calculated beforehand in the DFT code, with the same PAW files. A threshold shift is the vacuum step of a blank, which is the same stack with a layer of HfO₂, less this stack's.", "check_against_measurements": "This method missed its check: for six elements, differences between mean shifts were 0.32 V off, where 0.25 was allowed and predicting no change gives 0.44. That supports a large change's direction, and not its size. The other quantities are unchecked. No measured shift was compared for Nb.", "limits": "There is no silicon channel, gate metal or fixed charge, and the layer was put at the interface by hand. The potentials have no explicit long-range electrostatics. PET-MAD's energies favour large dipoles more than r²SCAN's do, so it probably exaggerates differences between layers. The slab's free faces can set its gap. The melt's height is fixed by an assumed volume for each oxide, which the added thickness mostly repeats.", "note": "This is one small glass. Its step scatters from glass to glass by 0.6 to 1.2 V, depending on the layer, so only the mean of many is a prediction. A state's shares are as the DFT code divides it among the atoms, and another division would give other shares.", "zero_of_the_shifts": "The blank only adds HfO₂ to HfO₂, which should shift nothing, yet its vacuum step lies 0.26 ± 0.05 V from that of the stack with no layer, for an unknown cause. So the zero of these shifts is unsure by about that much, and those from the blank were mostly more negative than the measured ones.", "threshold_shift_of_all_cells_V": {"mean": -0.347, "standard_error": 0.067, "cells": 127, "mean_from_the_stack_with_no_layer": -0.077}, "r2SCAN": {"vacuum_step_hafnia_less_silica_eV": -1.896, "slab_gap_eV": 3.641, "highest_filled_state_shares": {"O": 0.95, "Si": 0.0, "Hf": 0.05, "La": 0.0, "Nb": 0.0}, "lowest_empty_state_shares": {"O": 0.31, "Si": 0.04, "Hf": 0.0, "La": 0.02, "Nb": 0.64}, "threshold_shift_V": 0.473, "largest_force_left_eV_per_angstrom": 0.078, "dopants": {"La": {"effective_coordination_number": 5.59, "oxygen_bond_angstrom": 2.435, "share_of_its_oxygens_on_Si": 0.45, "share_of_its_oxygens_on_Hf": 0.7}, "Nb": {"effective_coordination_number": 4.65, "oxygen_bond_angstrom": 1.903, "share_of_its_oxygens_on_Si": 0.7, "share_of_its_oxygens_on_Hf": 0.25}}, "Si_O_Si_bridges": 37, "oxygens_on_one_Si": 22, "O_O_bonds": 0}, "structure_from_the_learned_potentials": {"cell_angstrom": [10.5, 10.5, 30.0], "elements": "O O Si O O O O O O Si Si O Si Si Si O O O Si O O O Si O O O Si Si O O Si O O O Si O Si O O Si O O O O O Si O Si O Si Si O O Si Si Si O O O O O Si O O O O Si Si O O O O Hf Hf O Hf O O Hf O Hf O O Hf Hf O Hf O Hf O O O O O O Hf O O O O O Hf O Hf O O Hf Hf O O Hf O O O O O O O O O Hf O O O O Hf O O Hf Hf Hf O O Hf O Hf Hf O O O O O Hf O O La La O O O O O O O O O O O La O O La O Nb O Nb Nb Nb", "tags": "100001000111110101000100000111101001000111011101100111001001000100101010111212121111222121222211111122111121212122212122121122121111222222221122111111111111111111111111", "positions_angstrom": [[5.192, 4.068, 10.364], [2.27, 1.735, 8.643], [4.449, 5.534, 6.446], [8.019, 7.15, 5.453], [8.524, 3.012, 6.677], [10.385, 3.748, 11.443], [5.318, 6.712, 5.705], [0.569, 9.319, 8.893], [6.514, 10.289, 7.943], [2.666, 0.708, 9.903], [1.119, 9.149, 11.711], [5.744, 8.485, 9.873], [1.17, 4.358, 12.213], [10.144, 4.528, 17.599], [6.81, 8.898, 8.761], [9.203, 1.132, 13.563], [5.598, 1.404, 6.08], [8.324, 9.054, 9.394], [6.651, 0.181, 6.345], [6.735, 7.722, 7.651], [9.37, 0.597, 8.097], [2.211, 3.155, 12.531], [8.494, 4.187, 7.79], [1.124, 5.967, 8.568], [9.398, 8.479, 7.144], [2.342, 7.92, 7.422], [1.857, 1.486, 7.055], [9.172, 3.432, 10.44], [3.64, 1.587, 10.862], [2.152, 8.926, 12.97], [8.148, 1.619, 12.428], [7.057, 4.287, 8.49], [4.552, 8.352, 12.071], [2.818, 5.676, 6.351], [5.484, 4.293, 8.835], [0.676, 5.096, 13.58], [4.62, 2.615, 6.578], [8.17, 0.663, 5.908], [8.886, 5.684, 7.374], [6.938, 6.887, 14.198], [10.156, 9.246, 12.397], [5.767, 6.251, 11.357], [1.88, 10.378, 6.823], [5.533, 7.551, 14.685], [1.867, 5.306, 11.103], [1.904, 6.516, 10.05], [4.791, 5.529, 8.041], [4.871, 7.446, 10.742], [7.745, 7.808, 13.146], [1.972, 9.331, 8.057], [1.638, 6.504, 7.102], [4.06, 9.623, 15.036], [10.232, 5.355, 16.209], [3.597, 2.336, 12.326], [9.27, 1.555, 6.773], [6.573, 7.714, 6.031], [1.184, 7.787, 10.788], [0.367, 1.914, 6.496], [4.869, 4.063, 5.846], [3.673, 1.148, 13.425], [4.868, 2.918, 8.18], [9.285, 6.987, 6.492], [3.149, 9.836, 9.049], [7.434, 2.974, 12.993], [9.59, 3.572, 8.818], [6.321, 9.27, 5.558], [3.425, 0.617, 14.925], [9.541, 9.507, 8.4], [1.577, 0.045, 10.967], [3.066, 2.214, 6.258], [3.496, 6.954, 9.997], [0.346, 6.641, 6.1], [4.695, 3.72, 19.909], [8.963, 7.059, 19.682], [10.377, 0.491, 20.969], [3.216, 0.704, 23.01], [6.643, 0.245, 20.91], [8.466, 9.795, 22.531], [4.744, 10.21, 20.224], [6.715, 7.39, 24.544], [5.603, 1.922, 17.386], [6.875, 0.37, 17.314], [2.742, 3.273, 20.413], [8.431, 4.152, 20.482], [10.216, 5.951, 23.021], [3.212, 4.577, 24.495], [8.469, 3.287, 24.117], [4.772, 3.774, 17.905], [4.967, 8.538, 24.115], [0.906, 7.998, 15.512], [1.467, 7.067, 22.729], [4.965, 1.822, 22.724], [4.966, 7.07, 22.726], [3.214, 9.828, 24.478], [9.812, 7.61, 17.86], [8.513, 10.178, 20.375], [9.985, 8.552, 20.551], [6.65, 5.354, 13.622], [7.264, 2.823, 16.517], [3.529, 8.482, 20.593], [10.214, 7.39, 24.544], [3.216, 5.95, 23.021], [2.905, 0.47, 20.873], [1.488, 4.999, 20.241], [4.81, 9.171, 18.534], [8.965, 5.024, 18.604], [6.715, 5.954, 23.018], [8.676, 1.327, 17.278], [10.22, 2.137, 24.538], [8.142, 9.524, 15.129], [8.466, 8.541, 24.116], [8.62, 1.322, 19.177], [8.471, 4.546, 22.538], [1.47, 1.821, 22.719], [1.462, 9.793, 22.531], [10.43, 3.35, 20.475], [6.718, 9.833, 24.487], [2.781, 6.711, 17.02], [4.972, 9.794, 22.532], [10.221, 4.579, 24.495], [1.282, 1.842, 20.348], [3.216, 2.134, 24.544], [7.489, 5.968, 20.595], [1.252, 1.363, 18.543], [4.962, 4.543, 22.538], [4.966, 3.286, 24.119], [5.334, 6.711, 17.843], [6.717, 4.58, 24.489], [1.479, 5.984, 15.302], [3.626, 7.345, 18.768], [1.549, 8.911, 20.533], [3.699, 5.556, 20.014], [8.465, 7.07, 22.727], [10.218, 0.702, 23.011], [6.716, 2.14, 24.54], [1.466, 8.537, 24.116], [6.716, 0.704, 23.012], [3.219, 7.387, 24.547], [10.216, 9.831, 24.486], [8.468, 1.821, 22.724], [6.634, 3.398, 20.297], [2.602, 4.4, 15.688], [1.469, 3.286, 24.117], [1.466, 4.542, 22.536], [7.744, 8.669, 19.277], [1.976, 2.485, 16.821], [8.441, 4.162, 14.916], [9.938, 10.327, 16.945], [1.797, 9.109, 18.476], [9.884, 3.022, 16.955], [4.836, 3.348, 12.653], [1.646, 6.978, 19.841], [7.933, 4.43, 10.906], [4.273, 1.578, 15.986], [10.136, 5.806, 20.921], [1.926, 0.681, 15.438], [8.658, 1.945, 10.898], [3.138, 6.592, 14.184], [4.633, 5.46, 16.103], [7.65, 6.413, 15.582], [1.092, 4.527, 18.318], [6.669, 8.513, 17.088], [7.284, 0.198, 12.37], [6.274, 4.428, 11.884], [4.786, 1.562, 19.212], [8.525, 9.615, 13.389], [3.74, 8.266, 13.729], [0.495, 8.805, 17.111]]}, "structure_after_r2SCAN": {"cell_angstrom": [10.5, 10.5, 30.0], "elements": "O O Si O O O O O O Si Si O Si Si Si O O O Si O O O Si O O O Si Si O O Si O O O Si O Si O O Si O O O O O Si O Si O Si Si O O Si Si Si O O O O O Si O O O O Si Si O O O O Hf Hf O Hf O O Hf O Hf O O Hf Hf O Hf O Hf O O O O O O Hf O O O O O Hf O Hf O O Hf Hf O O Hf O O O O O O O O O Hf O O O O Hf O O Hf Hf Hf O O Hf O Hf Hf O O O O O Hf O O La La O O O O O O O O O O O La O O La O Nb O Nb Nb Nb", "tags": "100001000111110101000100000111101001000111011101100111001001000100101010111212121111222121222211111122111121212122212122121122121111222222221122111111111111111111111111", "positions_angstrom": [[5.182, 4.043, 10.354], [2.27, 1.735, 8.643], [4.449, 5.534, 6.446], [8.019, 7.15, 5.453], [8.524, 3.012, 6.677], [10.381, 3.676, 11.422], [5.318, 6.712, 5.705], [0.569, 9.319, 8.893], [6.514, 10.289, 7.943], [2.686, 0.71, 9.889], [1.149, 9.153, 11.674], [5.729, 8.482, 9.844], [1.18, 4.293, 12.152], [10.229, 4.49, 17.428], [6.81, 8.898, 8.761], [9.174, 1.119, 13.47], [5.598, 1.404, 6.08], [8.323, 9.052, 9.391], [6.651, 0.181, 6.345], [6.735, 7.722, 7.651], [9.37, 0.597, 8.097], [2.207, 3.081, 12.469], [8.494, 4.187, 7.79], [1.124, 5.967, 8.568], [9.398, 8.479, 7.144], [2.342, 7.92, 7.422], [1.857, 1.486, 7.055], [9.157, 3.412, 10.423], [3.694, 1.578, 10.814], [2.179, 8.938, 12.93], [8.1, 1.586, 12.351], [7.057, 4.287, 8.49], [4.576, 8.358, 12.017], [2.818, 5.676, 6.351], [5.484, 4.293, 8.835], [0.686, 5.037, 13.509], [4.62, 2.615, 6.578], [8.17, 0.663, 5.908], [8.886, 5.684, 7.374], [6.988, 6.889, 14.079], [10.169, 9.249, 12.311], [5.777, 6.235, 11.311], [1.88, 10.378, 6.823], [5.587, 7.542, 14.592], [1.865, 5.26, 11.057], [1.913, 6.497, 10.039], [4.791, 5.529, 8.041], [4.879, 7.426, 10.706], [7.762, 7.78, 12.983], [1.972, 9.331, 8.057], [1.638, 6.504, 7.102], [4.098, 9.579, 14.992], [10.307, 5.341, 16.06], [3.621, 2.305, 12.282], [9.27, 1.555, 6.773], [6.573, 7.714, 6.031], [1.216, 7.778, 10.771], [0.367, 1.914, 6.496], [4.869, 4.063, 5.846], [3.724, 1.079, 13.334], [4.868, 2.918, 8.18], [9.285, 6.987, 6.492], [3.149, 9.836, 9.049], [7.379, 2.934, 12.918], [9.59, 3.572, 8.818], [6.321, 9.27, 5.558], [3.468, 0.566, 14.835], [9.541, 9.507, 8.4], [1.593, 0.06, 10.947], [3.066, 2.214, 6.258], [3.503, 6.927, 9.978], [0.346, 6.641, 6.1], [4.809, 3.689, 19.745], [9.08, 7.013, 19.499], [10.511, 0.426, 20.762], [3.349, 0.659, 22.8], [6.777, 0.198, 20.706], [8.598, 9.751, 22.321], [4.861, 10.18, 20.034], [6.847, 7.346, 24.334], [5.698, 1.908, 17.21], [6.955, 0.36, 17.145], [2.852, 3.227, 20.177], [8.548, 4.093, 20.289], [10.348, 5.907, 22.811], [3.344, 4.532, 24.285], [8.602, 3.242, 23.908], [4.865, 3.755, 17.744], [5.1, 8.494, 23.905], [1.014, 7.984, 15.338], [1.6, 7.023, 22.519], [5.097, 1.777, 22.514], [5.099, 7.025, 22.516], [3.346, 9.783, 24.268], [9.979, 7.554, 17.693], [8.635, 10.128, 20.161], [10.09, 8.5, 20.379], [6.644, 5.338, 13.581], [7.34, 2.818, 16.335], [3.634, 8.454, 20.418], [10.347, 7.345, 24.334], [3.349, 5.906, 22.811], [3.032, 0.45, 20.677], [1.61, 4.963, 20.056], [4.901, 9.144, 18.355], [9.051, 4.979, 18.428], [6.848, 5.909, 22.808], [8.763, 1.29, 17.078], [10.352, 2.092, 24.328], [8.173, 9.465, 15.008], [8.599, 8.496, 23.906], [8.744, 1.282, 18.975], [8.604, 4.501, 22.328], [1.603, 1.776, 22.509], [1.594, 9.748, 22.321], [10.545, 3.303, 20.289], [6.851, 9.788, 24.277], [2.851, 6.68, 16.854], [5.104, 9.749, 22.322], [10.353, 4.535, 24.286], [1.395, 1.797, 20.151], [3.348, 2.089, 24.334], [7.601, 5.918, 20.423], [1.356, 1.295, 18.358], [5.094, 4.499, 22.329], [5.098, 3.242, 23.91], [5.407, 6.669, 17.665], [6.849, 4.535, 24.279], [1.564, 5.969, 15.177], [3.72, 7.324, 18.589], [1.651, 8.861, 20.34], [3.794, 5.529, 19.889], [8.597, 7.026, 22.517], [10.35, 0.657, 22.801], [6.848, 2.095, 24.33], [1.599, 8.492, 23.906], [6.848, 0.66, 22.803], [3.351, 7.343, 24.337], [10.348, 9.786, 24.276], [8.6, 1.776, 22.515], [6.751, 3.348, 20.119], [2.687, 4.382, 15.532], [1.601, 3.241, 23.907], [1.599, 4.497, 22.326], [7.862, 8.612, 19.083], [2.079, 2.478, 16.678], [8.544, 4.16, 14.764], [9.987, 10.257, 16.808], [1.929, 9.077, 18.295], [9.964, 2.993, 16.773], [4.808, 3.358, 12.657], [1.752, 6.941, 19.644], [7.941, 4.429, 10.897], [4.325, 1.552, 15.861], [10.258, 5.76, 20.724], [1.967, 0.639, 15.339], [8.612, 1.927, 10.827], [3.198, 6.534, 14.009], [4.731, 5.408, 15.918], [7.764, 6.439, 15.432], [1.177, 4.494, 18.14], [6.746, 8.489, 16.905], [7.252, 0.169, 12.282], [6.263, 4.403, 11.86], [4.917, 1.538, 19.052], [8.525, 9.586, 13.264], [3.764, 8.246, 13.659], [0.614, 8.787, 16.941]]}, "run_times": ["melt and quench of 2 cells with the learned potential PET-MAD, 64 runs (168 atoms): 2,417 to 5,120 s each on 4 vCPUs (AMD EPYC, Intel Xeon).", "r²SCAN relaxation, 127 runs (168 atoms): 125 to 1,059 s each on 16 vCPUs (AMD EPYC, Intel Xeon).", "HSE06 single point, 4 runs (168 atoms): 414 to 1,059 s each on 16 vCPUs (AMD EPYC, Intel Xeon)."]}